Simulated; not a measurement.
{"formula": "CsReF8", "space_group": "P4/nmm", "property": "band gap under pressure", "method": {"name": "r²SCAN, from cells of slightly less and more volume with the shape and atoms relaxed, at 0 K", "program": "dft", "known_error": "In our tests of r²SCAN on nine mostly stiff crystals without moments, the gap's dE/d ln V was on average 1.0 eV from the measured one and its dE/dP 7 meV per GPa, though a soft crystal's error per GPa can be many times that."}, "notes": ["The slopes leave out spin–orbit coupling, which can change them.", "The remaining notes are on the crystal's structure and ground state.", "The gap of a halide in r²SCAN is typically 25 to 35% too narrow, by our tests."], "caution": "Some of these results are doubtful; see the notes after them.", "values": {"gap_slope_with_pressure_meV_per_GPa": -1.3, "gap_slope_with_log_volume_eV": 0.02, "least_direct_gap_slope_with_log_volume_eV": -0.06, "hydrostatic_bulk_modulus_GPa": 15.4}, "structure": {"origin_choice": 2, "cell": {"a": 7.871, "c": 5.106}, "sites": [["Cs", "2a", 0.75, 0.25, 0], ["Re", "2c", 0.25, 0.25, 0.3856], ["F", "8i", 0.25, 0.0467, 0.583], ["F", "8j", 0.1068, 0.1068, 0.1816]], "relaxed_in": "r²SCAN", "starting_structure": "a calculated one from the Materials Project"}, "ground_state": {"method": "r²SCAN", "program": "dft", "energy_above_hull_meV_per_atom": 0, "band_gap_eV": 2.26, "band_gap_with_spin_orbit_eV": 2.25, "magnetic_order": "none"}, "notes_on_the_results": {"notes": ["With 2% less and more volume (steps of 0.02 in ln V), and the shape and atoms relaxed, the pressure changes by +0.34 and −0.28 GPa, which is a bulk modulus of 15.4 GPa. Each 1% of volume changes a by 0.18% and c by 0.63%.", "The r²SCAN gap changes by 0 meV when squeezed and by +1 meV when stretched, so dE/d ln V is 0.02 eV and dE/dP is −1.3 meV per GPa.", "The least direct gap changes by +1 meV when squeezed and by −1 meV when stretched, so its dE/d ln V is −0.06 eV and its dE/dP is 3.6 meV per GPa.", "A slope of under 1 eV in the volume is within the method's error, so even its sign is unsure."]}, "run_times": {"this_property": ["r²SCAN relaxation in a fixed cell, 5 runs (20 atoms, 128 k-points): from 10 s (1 step) to 15 s (5 steps) on 16 vCPUs (AMD EPYC), summing to 62 s.", "r²SCAN single point with band energies, 2 runs (20 atoms, 45 k-points, bands at 32 k-points): 9 to 10 s each on 16 vCPUs (AMD EPYC).", "r²SCAN single point with band energies (20 atoms, 24 k-points, bands at 32 k-points): 14 s on 4 vCPUs (AMD EPYC).", "Together these used 23 vCPU-minutes."]}}